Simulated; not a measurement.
{"material": "amorphous SiO₂/largely crystalline HfO₂ with an oxide layer of 50% Ce and 50% Y", "family": "dipole layers between amorphous silica and largely crystalline hafnia", "design": {"dopant": "Y", "codopant": "Ce", "share": 50}, "added_cations_1e14_per_cm2": {"Ce": 3.63, "Y": 3.63}, "method": "Learned potentials made this structure. NEP89 quenched the two films, and PET-MAD relaxed them, and then, with every mass set to 25 u, melted the middle of the stack at 5000 K, held it at 3200 K for 4.5 ps, cooled it to 1400 K in 9 ps and then to 100 K, and relaxed it. r²SCAN at 500 eV (PAW, Γ point, dipole correction) then relaxed it for up to 12 steps, towards 0.12 eV/Å. Atoms tagged 0 stayed where the potentials put them, and those tagged 2 moved as one body. The undoped stacks' and crystalline oxides' values were calculated beforehand in the DFT code, with the same PAW files. A threshold shift is the vacuum step of a blank, which is the same stack with a layer of HfO₂, less this stack's.", "check_against_measurements": "This method missed its check: for six elements, differences between mean shifts were 0.32 V off, where 0.25 was allowed and predicting no change gives 0.44. That supports a large change's direction, and not its size. The other quantities are unchecked. No measured shift was compared for Ce. Measured with Y alone, in other stacks: −0.14 V for 0.1 nm of its oxide, and −0.22 V for 0.7 nm (Zheng et al., IEEE Transactions on Electron Devices, 2022).", "limits": "There is no silicon channel, gate metal or fixed charge, and the layer was put at the interface by hand. The potentials have no explicit long-range electrostatics. PET-MAD's energies favour large dipoles more than r²SCAN's do, so it probably exaggerates differences between layers. The slab's free faces can set its gap. The melt's height is fixed by an assumed volume for each oxide, which the added thickness mostly repeats.", "note": "This is one small glass. Its step scatters from glass to glass by 0.6 to 1.2 V, depending on the layer, so only the mean of many is a prediction. A state's shares are as the DFT code divides it among the atoms, and another division would give other shares.", "zero_of_the_shifts": "The blank only adds HfO₂ to HfO₂, which should shift nothing, yet its vacuum step lies 0.26 ± 0.05 V from that of the stack with no layer, for an unknown cause. So the zero of these shifts is unsure by about that much, and those from the blank were mostly more negative than the measured ones.", "threshold_shift_of_all_cells_V": {"mean": -0.413, "standard_error": 0.062, "cells": 125, "mean_from_the_stack_with_no_layer": -0.145}, "r2SCAN": {"vacuum_step_hafnia_less_silica_eV": -2.039, "slab_gap_eV": 1.405, "highest_filled_state_shares": {"O": 0.94, "Si": 0.03, "Hf": 0.0, "Y": 0.02, "Ce": 0.01}, "lowest_empty_state_shares": {"O": 0.03, "Si": 0.0, "Hf": 0.0, "Y": 0.0, "Ce": 0.97}, "threshold_shift_V": 1.023, "largest_force_left_eV_per_angstrom": 0.517, "dopants": {"Ce": {"effective_coordination_number": 3.93, "oxygen_bond_angstrom": 2.187, "share_of_its_oxygens_on_Si": 0.27, "share_of_its_oxygens_on_Hf": 0.4}, "Y": {"effective_coordination_number": 5.46, "oxygen_bond_angstrom": 2.28, "share_of_its_oxygens_on_Si": 0.32, "share_of_its_oxygens_on_Hf": 0.47}}, "Si_O_Si_bridges": 43, "oxygens_on_one_Si": 10, "O_O_bonds": 0}, "structure_from_the_learned_potentials": {"cell_angstrom": [10.5, 10.5, 29.0], "elements": "O Si O O O Si Si Si Si O O Si O O O O Si O O O O O O Si O Si O O O O O Si O O O O Si O O Si O O Si O Si Si O O O Si Si Si Si O Si Si O Si O O O Si Si O O O O O O O O O O Hf O O O Hf Hf Hf O O O Hf O O O O Hf Hf Hf Hf O Hf Hf O O O O O Hf Hf O O O Hf Hf Hf O O O O O O O Hf O O O O O O O Hf O O Hf Hf Hf O O Hf O O O O Hf O O O O O O Hf O O Y O O Ce O O O O Ce O O Y Y Ce O Y O Ce O O", "tags": "1001110111111100000110001101011101111010101110000101000111010000011100012222111221212111111121221122212122212222111211122112121221112211221122121111111111111111111111", "positions_angstrom": [[7.15, 9.829, 14.688], [4.524, 10.298, 5.721], [1.972, 4.996, 6.267], [3.295, 10.474, 9.711], [2.787, 3.212, 13.103], [4.105, 2.988, 12.228], [3.104, 3.962, 6.837], [0.725, 5.316, 11.376], [5.952, 9.34, 10.891], [0.742, 8.861, 10.103], [8.923, 1.76, 11.97], [0.888, 9.258, 11.685], [4.169, 1.451, 11.717], [7.412, 2.633, 10.034], [4.598, 0.019, 7.359], [3.506, 0.895, 5.058], [0.924, 6.164, 6.732], [7.426, 4.479, 6.114], [9.435, 8.549, 8.431], [9.451, 1.923, 16.567], [6.555, 7.865, 11.208], [1.912, 10.171, 6.663], [0.801, 6.593, 8.301], [9.848, 1.529, 6.065], [2.027, 5.166, 10.43], [9.587, 3.044, 12.805], [3.828, 8.836, 5.497], [6.874, 0.144, 11.208], [4.62, 3.964, 6.17], [5.306, 3.2, 13.31], [4.557, 6.224, 10.102], [0.026, 7.596, 9.359], [3.237, 8.404, 8.016], [7.036, 5.293, 10.491], [5.525, 6.064, 12.62], [1.294, 5.7, 12.864], [3.432, 0.117, 11.325], [7.57, 10.186, 7.314], [10.422, 3.924, 11.665], [2.565, 8.672, 6.541], [1.845, 8.008, 16.707], [9.697, 3.078, 6.472], [8.007, 1.26, 10.728], [1.84, 8.091, 12.259], [5.887, 6.324, 11.078], [2.15, 1.126, 5.941], [9.974, 0.565, 7.378], [9.91, 5.659, 6.348], [6.497, 2.114, 6.701], [3.531, 4.939, 9.883], [7.138, 0.727, 6.131], [0.177, 1.675, 15.521], [8.919, 4.444, 6.82], [8.658, 4.427, 8.439], [4.135, 9.626, 8.644], [7.329, 4.134, 9.382], [5.526, 9.214, 9.339], [1.698, 7.124, 13.523], [6.092, 4.233, 8.316], [1.914, 0.032, 11.875], [2.488, 2.455, 6.837], [8.942, 10.105, 8.196], [6.124, 3.7, 6.773], [1.508, 7.546, 6.058], [8.492, 1.073, 5.286], [8.49, 3.995, 13.456], [10.018, 9.367, 12.523], [10.288, 6.492, 10.606], [3.309, 4.565, 8.302], [6.03, 0.002, 5.185], [0.724, 1.404, 5.208], [4.224, 3.805, 10.812], [3.538, 2.75, 22.124], [5.288, 3.866, 22.406], [0.042, 5.276, 21.924], [5.282, 5.237, 23.874], [8.852, 6.655, 20.001], [7.112, 0.383, 19.701], [7.059, 5.577, 19.812], [7.041, 1.283, 23.515], [7.039, 0.026, 21.933], [8.955, 1.453, 19.531], [1.787, 10.487, 23.887], [5.306, 2.916, 18.409], [7.036, 8.0, 22.116], [5.235, 9.42, 20.197], [1.844, 9.449, 20.325], [0.06, 9.366, 18.412], [1.739, 8.091, 18.756], [3.555, 0.34, 19.781], [0.022, 5.378, 19.828], [1.935, 2.988, 18.306], [3.527, 5.277, 21.924], [8.655, 3.13, 18.031], [8.792, 3.865, 22.408], [8.785, 5.24, 23.875], [3.555, 4.328, 18.112], [5.195, 4.125, 20.251], [8.794, 10.487, 23.885], [5.289, 10.488, 23.888], [5.286, 9.118, 22.415], [3.58, 5.507, 19.868], [3.536, 0.026, 21.931], [3.41, 9.571, 18.221], [0.041, 2.75, 22.126], [3.532, 6.528, 23.509], [1.789, 3.867, 22.412], [10.467, 0.208, 19.871], [0.04, 0.028, 21.927], [0.035, 8.002, 22.119], [5.292, 2.43, 23.935], [1.781, 7.68, 23.939], [8.782, 4.129, 20.172], [4.83, 5.136, 15.322], [5.374, 1.434, 19.943], [3.54, 1.281, 23.515], [7.012, 1.724, 18.031], [7.042, 7.058, 18.319], [6.911, 4.252, 18.301], [1.791, 2.43, 23.942], [5.287, 7.678, 23.937], [9.065, 7.941, 16.43], [1.613, 2.121, 16.305], [7.034, 6.53, 23.504], [4.277, 10.431, 15.157], [7.031, 5.276, 21.92], [5.339, 8.147, 18.54], [8.787, 9.118, 22.411], [0.041, 1.279, 23.515], [8.755, 4.608, 16.513], [1.744, 6.596, 20.136], [8.827, 8.069, 18.464], [7.043, 2.751, 22.121], [8.782, 7.68, 23.936], [5.319, 6.667, 20.069], [1.87, 4.068, 20.199], [1.785, 9.118, 22.412], [3.534, 8.001, 22.125], [1.786, 4.951, 15.94], [5.198, 2.46, 16.374], [1.785, 5.238, 23.886], [8.79, 2.431, 23.942], [8.676, 9.412, 20.215], [0.035, 6.532, 23.509], [0.07, 6.752, 18.247], [4.563, 9.462, 11.799], [3.56, 3.346, 15.077], [7.32, 7.162, 14.328], [0.106, 3.968, 18.269], [9.149, 8.94, 14.52], [3.055, 7.43, 14.382], [5.03, 8.084, 16.414], [6.9, 9.633, 18.105], [0.375, 0.052, 15.269], [5.579, 8.092, 14.234], [3.547, 7.013, 18.446], [8.804, 0.382, 9.618], [6.606, 4.792, 14.058], [3.456, 6.34, 16.344], [10.34, 5.781, 16.105], [10.47, 2.412, 14.066], [6.186, 0.51, 16.247], [0.37, 7.421, 14.45], [2.544, 9.786, 15.903], [1.511, 1.425, 19.547], [3.573, 1.764, 18.319]]}, "structure_after_r2SCAN": {"cell_angstrom": [10.5, 10.5, 29.0], "elements": "O Si O O O Si Si Si Si O O Si O O O O Si O O O O O O Si O Si O O O O O Si O O O O Si O O Si O O Si O Si Si O O O Si Si Si Si O Si Si O Si O O O Si Si O O O O O O O O O O Hf O O O Hf Hf Hf O O O Hf O O O O Hf Hf Hf Hf O Hf Hf O O O O O Hf Hf O O O Hf Hf Hf O O O O O O O Hf O O O O O O O Hf O O Hf Hf Hf O O Hf O O O O Hf O O O O O O Hf O O Y O O Ce O O O O Ce O O Y Y Ce O Y O Ce O O", "tags": "1001110111111100000110001101011101111010101110000101000111010000011100012222111221212111111121221122212122212222111211122112121221112211221122121111111111111111111111", "positions_angstrom": [[6.998, 9.97, 14.433], [4.524, 10.298, 5.721], [1.972, 4.996, 6.267], [3.305, 10.492, 9.701], [2.684, 3.272, 12.923], [4.051, 2.998, 12.141], [3.104, 3.962, 6.837], [0.644, 5.371, 11.269], [5.919, 9.303, 10.896], [0.809, 8.979, 9.896], [8.856, 1.765, 11.917], [0.859, 9.361, 11.476], [4.19, 1.448, 11.708], [7.371, 2.621, 9.996], [4.598, 0.019, 7.359], [3.506, 0.895, 5.058], [0.924, 6.164, 6.732], [7.426, 4.479, 6.114], [9.435, 8.549, 8.431], [9.206, 2.084, 16.297], [6.489, 7.828, 11.291], [1.912, 10.171, 6.663], [0.801, 6.593, 8.301], [9.848, 1.529, 6.065], [2.003, 5.19, 10.419], [9.395, 3.167, 12.606], [3.828, 8.836, 5.497], [6.842, 0.113, 11.179], [4.62, 3.964, 6.17], [5.146, 3.201, 13.317], [4.547, 6.22, 10.134], [0.053, 7.655, 9.296], [3.237, 8.404, 8.016], [7.073, 5.312, 10.435], [5.586, 5.89, 12.601], [1.137, 5.734, 12.799], [3.445, 0.125, 11.304], [7.57, 10.186, 7.314], [10.249, 4.026, 11.484], [2.565, 8.672, 6.541], [1.562, 8.338, 16.355], [9.697, 3.078, 6.472], [7.95, 1.244, 10.675], [1.68, 8.074, 11.984], [5.905, 6.248, 11.076], [2.15, 1.126, 5.941], [9.974, 0.565, 7.378], [9.91, 5.659, 6.348], [6.497, 2.114, 6.701], [3.508, 4.954, 9.868], [7.138, 0.727, 6.131], [-0.021, 1.902, 15.297], [8.919, 4.444, 6.82], [8.658, 4.427, 8.439], [4.135, 9.626, 8.644], [7.332, 4.129, 9.357], [5.503, 9.154, 9.352], [1.475, 7.231, 13.305], [6.092, 4.233, 8.316], [1.934, 0.048, 11.872], [2.488, 2.455, 6.837], [8.942, 10.105, 8.196], [6.124, 3.7, 6.773], [1.508, 7.546, 6.058], [8.492, 1.073, 5.286], [8.186, 4.023, 13.167], [9.953, 9.556, 12.221], [10.262, 6.602, 10.554], [3.309, 4.565, 8.302], [6.03, 0.002, 5.185], [0.724, 1.404, 5.208], [4.217, 3.783, 10.734], [3.267, 3.134, 21.732], [5.017, 4.251, 22.013], [-0.229, 5.661, 21.532], [5.011, 5.622, 23.482], [8.589, 7.034, 19.63], [6.822, 0.724, 19.342], [6.805, 5.974, 19.444], [6.77, 1.668, 23.123], [6.768, 0.411, 21.541], [8.702, 1.812, 19.207], [1.516, 10.871, 23.495], [5.103, 3.317, 18.076], [6.765, 8.385, 21.724], [4.952, 9.801, 19.792], [1.573, 9.84, 19.943], [-0.219, 9.728, 18.048], [1.455, 8.476, 18.385], [3.281, 0.745, 19.357], [-0.236, 5.727, 19.444], [1.703, 3.379, 17.913], [3.256, 5.662, 21.532], [8.411, 3.41, 17.712], [8.521, 4.249, 22.016], [8.514, 5.624, 23.483], [3.347, 4.709, 17.728], [4.943, 4.511, 19.863], [8.523, 10.872, 23.493], [5.018, 10.872, 23.496], [5.015, 9.502, 22.023], [3.317, 5.896, 19.496], [3.264, 0.41, 21.539], [3.078, 9.965, 17.83], [-0.23, 3.134, 21.734], [3.261, 6.913, 23.117], [1.518, 4.252, 22.02], [10.224, 0.585, 19.488], [-0.231, 0.412, 21.535], [-0.236, 8.386, 21.727], [5.021, 2.814, 23.543], [1.51, 8.065, 23.547], [8.538, 4.499, 19.816], [4.68, 5.656, 15.038], [5.097, 1.814, 19.592], [3.269, 1.665, 23.123], [6.759, 2.043, 17.725], [6.772, 7.431, 17.915], [6.727, 4.617, 17.976], [1.52, 2.814, 23.55], [5.016, 8.062, 23.545], [8.885, 8.264, 16.108], [1.349, 2.458, 16.054], [6.763, 6.915, 23.112], [3.866, 11.448, 15.126], [6.76, 5.66, 21.528], [5.061, 8.528, 18.151], [8.516, 9.502, 22.019], [-0.23, 1.663, 23.123], [8.419, 4.715, 16.033], [1.462, 6.978, 19.762], [8.575, 8.428, 18.103], [6.772, 3.136, 21.729], [8.511, 8.064, 23.544], [5.062, 7.052, 19.682], [1.62, 4.448, 19.799], [1.514, 9.502, 22.02], [3.263, 8.385, 21.733], [1.426, 5.235, 15.754], [5.415, 3.129, 15.968], [1.514, 5.622, 23.494], [8.519, 2.815, 23.55], [8.407, 9.783, 19.825], [-0.236, 6.916, 23.117], [-0.21, 7.069, 17.863], [4.528, 9.448, 11.795], [3.419, 3.365, 14.88], [7.265, 7.034, 14.352], [-0.182, 4.301, 17.891], [8.995, 9.26, 14.194], [2.815, 7.619, 14.142], [4.597, 8.564, 16.04], [6.594, 10.004, 17.706], [0.257, 0.304, 15.0], [5.492, 7.718, 14.056], [3.27, 7.405, 18.107], [8.793, 0.372, 9.612], [6.53, 4.594, 14.333], [3.098, 6.562, 16.087], [9.975, 6.072, 15.791], [10.307, 2.695, 13.889], [6.004, 0.836, 15.844], [0.115, 7.604, 14.138], [2.48, 9.961, 15.471], [1.31, 1.785, 19.127], [3.4, 2.17, 17.831]]}, "run_times": ["melt and quench of 2 cells with the learned potential PET-MAD, 64 runs (166 atoms): 2,122 to 6,489 s each on 4 vCPUs (AMD EPYC, Intel Xeon).", "r²SCAN relaxation, 128 runs (166 atoms): 437 to 18,633 s each on 16 vCPUs (AMD EPYC, Intel Xeon).", "HSE06 single point, 4 runs (166 atoms): 492 to 839 s each on 16 vCPUs (AMD EPYC)."]}